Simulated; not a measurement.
{"formula": "Ag3Hf2F14", "space_group": "P-1", "property": "lattice thermal conductivity", "of": {"temperature_K": 600}, "method": {"name": "the phonons' Boltzmann equation with three-phonon, four-phonon and isotope scattering but none by spins, and wave-like tunnelling between branches, on forces from r²SCAN", "program": "The DFT code, phono3py 4.13 and FourPhonon 1.3, with our own scripts for the force constants", "known_error": "In our tests near 300 K, some in PBEsol, crystals that were too anharmonic for this method or had imaginary modes came out at 0.3 to 4 times the measured value."}, "notes": ["Those differ slightly, which adds to the error of any difference between the runs, and can by itself fail a check.", "The forces are those of the antiferromagnetic state that was calculated, at 0 K. Heat that the spins carry is left out, and so is their scattering of phonons. That scattering would lower the lattice's part, above all where the spins are disordered. In our test at 300 K, MnF₂, MnO and MnTe, and NiO and Fe₂O₃ with a U, came out at 0.7 to 1.4 times their measured conductivities, but Cr₂O₃ at 3.4 times.", "An element's sites are numbered in the order in which the structure lists them.", "Wavevectors q are in the reciprocal axes of the conventional cell.", "The values leave out spin–orbit coupling.", "The remaining notes are on the crystal's structure and ground state.", "r²SCAN can choose the wrong magnetic order, or give one to a crystal that really has none."], "caution": "Some of these results are doubtful; see the notes after them.", "structure": {"cell": {"a": 5.635, "b": 5.688, "c": 9.214, "alpha": 87.82, "beta": 88.52, "gamma": 71.94}, "sites": [["Ag", "1a", 0, 0, 0], ["Ag", "2i", 0.1835, 0.1924, 0.6077], ["Hf", "2i", 0.4052, 0.4063, 0.2138], ["F", "1b", 0, 0, 0.5], ["F", "1e", 0.5, 0.5, 0], ["F", "2i", 0.157, 0.2852, 0.1264], ["F", "2i", 0.1591, 0.5097, 0.3899], ["F", "2i", 0.1722, 0.7639, 0.1728], ["F", "2i", 0.31, 0.8965, 0.8573], ["F", "2i", 0.3582, 0.4214, 0.712], ["F", "2i", 0.4966, 0.8599, 0.6184]], "relaxed_in": "r²SCAN", "starting_structure": "a measured one from the Crystallography Open Database"}, "values": {"conductivity_W_per_m_K": null}, "ground_state": {"method": "r²SCAN", "program": "dft", "energy_above_hull_meV_per_atom": 25, "magnetic_order": "antiferromagnetic"}, "notes_on_the_results": {"notes": ["The conductivity isn't settled, since at 600 K the calculated widths of its phonons are on average 24.7% of their frequencies, counting none as over 100%, and we trust this perturbation theory only up to 8%. Without four-phonon scattering, whose calculated rates are unsure once they are so high, the mean width would be 12.5%. The fitted force constants give no imaginary phonon.", "The solution itself came to 0.88 W/(m K), as a mean over directions. That and the figures below may be far off, and count as no values. In our tests, crystals that were too anharmonic mostly came out at 0.4 to 0.9 times their measured conductivities, but CuI at 4 times. The force constants were fitted to the forces in 70 randomly displaced supercells, with Born charges found by perturbation theory with PBEsol+U, on the crystal as relaxed in that, with a U of 5 eV on Ag.", "By direction, the solution came to 0.86 W/(m K) along a, 0.92 along b and 0.82 along c, and its principal values are 0.71, 0.94 and 0.99. The lowest lies 41° from the normal to a and b.", "The heat capacity is 2.69 MJ/(m³ K). In displacements as large as classical thermal motion's, the cubic forces are 28% of the harmonic ones. The strongest bonds set that figure, which says little of a loosely held atom. Over all the modes, most of which carry little heat, the phonons' widths are on average 24.7% of their frequencies, and would be 12.5% without four-phonon scattering. Four-phonon collisions make 46% of the scattering of those that carry the heat.", "Half of the heat is carried by phonons below 44 cm⁻¹, and nine tenths below 366, in a spectrum that reaches 631. Half is carried by free paths of over 0.59 nm, in modes that hold 1.8% of the heat capacity. Half is carried by phonons that are faster than 1.9 km/s, and half by those that live longer than 0.34 ps. These medians follow whichever modes still carry the heat, so more scattering can raise them.", "By frequency, in steps of 50 cm⁻¹ from zero, the shares of the heat are 53, 12, 7, 6, 4, 4, 4, 5 and 2%, with 5% above 450. By branch, counted from the lowest at each wavevector, the first 6 carry 23, 22, 10, 2, 1 and 1%, and the other 51 together 41%.", "These are the 8 modes with the largest shares of the heat on this mesh of 405 wavevectors, each with its number of equivalent wavevectors, its frequency, speed and lifetime, and their joint share: branch 2 at q = (1/9, 1/9, 0), ×2, 17 cm⁻¹, 3.9 km/s, 3.8 ps, 3.7%; branch 2 at q = (0, 0, 1/5), ×2, 17 cm⁻¹, 3.9 km/s, 2.8 ps, 3.1%; branch 3 at q = (0, 0, 1/5), ×2, 28 cm⁻¹, 4.0 km/s, 2.0 ps, 2.3%; branch 2 at q = (1/9, 1/9, 1/5), ×2, 17 cm⁻¹, 3.3 km/s, 3.5 ps, 2.2%; branch 1 at q = (0, 1/9, 0), ×2, 14 cm⁻¹, 2.4 km/s, 6.1 ps, 2.1%; branch 1 at q = (0, 0, 1/5), ×2, 15 cm⁻¹, 2.1 km/s, 5.1 ps, 1.6%; branch 2 at q = (0, 1/9, 0), ×2, 19 cm⁻¹, 4.0 km/s, 1.4 ps, 1.5%; branch 1 at q = (0, 1/9, 1/5), ×2, 19 cm⁻¹, 2.3 km/s, 4.4 ps, 1.4%. The modes nearest Γ also stand for the longer waves that the mesh misses, so their shares, and those of the lowest frequencies, depend on the mesh. The four-phonon rates are sampled at random, so the lifetime and share of a mode that is scattered mostly that way can be far off.", "It would be 25% higher without four-phonon scattering, the same with one isotope of each element, and the same by relaxation times, which treat every collision as resisting the flow. Tunnelling between modes gives 77% of it, or 0.68 W/(m K), which is left out of the shares of the heat above. Our own correction for the longest sound waves, which phono3py's mesh samples poorly, gives 3% of the conductivity. In grains of 100 nm, whose walls scatter every phonon, it is 0.87 W/(m K), or 99% as much. Of the heat in those grains, tunnelling aside, half is carried below 47 cm⁻¹ and nine tenths below 370, and the lowest three branches carry 53%. With the bulk crystal's tunnelling, the conductivity within such a grain is 0.86 W/(m K) along a, 0.92 along b and 0.81 along c. Tunnelling isn't calculated again for the mean values without four-phonon scattering, with one isotope of each element and in grains, but is held at 0.68 W/(m K).", "By the fitted force constants, the lowest optical mode at Γ is 48 cm⁻¹, with 85% of its kinetic energy on F (25% on F8 and 17% on F3) and 15% on Ag; and the lowest mode of the waves that double the cell, at q = (1/2, 0, 1/2), is 20 cm⁻¹, with 79% of its kinetic energy on F (22% on F3 and 16% on F8) and 15% on Hf. Under 40 cm⁻¹ the fit can be off by tens of cm⁻¹, and can hide a weak instability.", "At 600 K its phonons are strongly damped. Heat then also shifts their frequencies, which is left out, and can change the value by a third or more.", "A separate calculation of its harmonic spectrum, by frozen waves, found no imaginary mode at its own wavevectors.", "The remaining notes are on the crystal's structure and ground state.", "The crystal's relaxation began in space group C2/m with 19 atoms in the primitive cell, and didn't keep that symmetry.", "Without a U, the gap in r²SCAN of a compound with moments on an open d shell can be several times too narrow."]}, "run_times": {"this_property": ["Drawing of randomly displaced supercells: 5 s on 4 vCPUs (AMD EPYC).", "r²SCAN single point, 73 runs (spin-polarised): from 39 s (114 atoms, 3 k-points) to 6.8 min (190 atoms, 9 k-points) on 16 vCPUs, summing to 2.9 h.", "r²SCAN single point (152 atoms, 4 k-points, spin-polarised): 14 min on 16 vCPUs (AMD EPYC).", "PBEsol+U single point, 3 runs (38 atoms, spin-polarised): from 11 s (16 k-points) to 60 s (96 k-points) on 16 vCPUs (AMD EPYC), summing to 87 s.", "PBEsol+U search for the lowest filling of the orbitals (38 atoms, 8 k-points, spin-polarised, light settings): 4.2 min on 4 vCPUs (AMD EPYC).", "PBEsol+U relaxation (38 atoms, 16 k-points, spin-polarised, 9 steps): 55 s on 16 vCPUs (Intel Xeon).", "PBEsol+U single point with band energies, 3 runs (38 atoms, 96 k-points, spin-polarised): from 75 s (bands at 15 k-points) to 96 s (bands at 85 k-points) on 16 vCPUs (AMD EPYC), summing to 4.1 min.", "PBEsol+U DFPT permittivity and Born charges with their ground state (38 atoms, 45 k-points, 96-point k-mesh for the field's response in a reduced basis, spin-polarised): 19 min on 32 vCPUs (AMD EPYC).", "phono3py and FourPhonon, phonon Boltzmann transport with three-phonon scattering and randomly sampled four-phonon processes, after a fit of force constants to given forces (19 atoms, 405 three-phonon q-points): 13 min on 16 vCPUs (Intel Xeon).", "Together these used 66 vCPU-hours."]}}